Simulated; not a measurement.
{"formula": "Sn3Te4", "space_group": "R-3m", "property": "surface energy and work function", "of": {"face": "(0 1 -1 2)", "terminations": ["2 Te, with Sn at 0.84 Å beneath it as cut", "Sn, with 2 Te at 0.92 Å beneath it as cut"]}, "method": {"name": "r²SCAN+rVV10 on a slab", "program": "dft", "known_error": "In our r²SCAN tests, work functions were 0.2 eV too low on average and up to 0.7 (37 faces of 16 crystals), and five elements' mean surface energies within 21% of measurement; compounds' are untested."}, "notes": ["The surface stress is rough: in our test on one face of a metal, it went from 0.8 to 1.9 N/m with the mesh and the thickness.", "Layers, chains or molecules can stay where the learned potential left them, with forces under the limit, so the outer atoms' moves are unsure.", "The cut breaks 11.4 Sn–Te (2.96 to 3.21 Å) bonds per nm², for the two new faces together.", "The slab's two sides differ, so its energy and stress are their means, and any pair of numbers is in the order of the terminations.", "The slab is bare and stoichiometric. A learned potential (PET-OMat) chose its cut and starting positions, from which r²SCAN+rVV10 relaxed it, with its middle held. A reconstruction may have been missed, and no other thickness was tried.", "The values leave out spin–orbit coupling."], "values": {"mean_surface_energy_J_per_m2": 0.44, "work_function_eV": [4.82, 4.63], "mean_tensile_surface_stress_averaged_over_directions_N_per_m": 0.4, "outer_atoms_move_out_from_slab_middle_A": [{"Te": {"least": -0.62, "greatest": 0.13}}, {"Sn": 0.05}]}, "structure": {"cell": {"a": 4.266, "c": 42.544}, "sites": [["Sn", "3a", 0, 0, 0], ["Sn", "6c", 0, 0, 0.2417], ["Te", "6c", 0, 0, 0.1301], ["Te", "6c", 0, 0, 0.3764]], "relaxed_in": "r²SCAN+rVV10", "starting_structure": "a calculated one from the Alexandria database", "slab": {"atoms": 28, "thickness_A": 14.6, "surface_cell": {"a": 4.27, "b": 14.39, "gamma": 90.0}}}, "ground_state": {"method": "r²SCAN+rVV10", "program": "dft", "energy_above_hull_meV_per_atom": 0, "magnetic_order": "none"}, "notes_on_the_results": {"notes": ["Relaxing forms new Te–Te bonds of 3.03 Å.", "Another cut of this face gives 0.46 J/m²."]}, "run_times": {"this_property": ["The learned potential PET-OMat, first guess at the structure, which DFT may not use (7 atoms): 13 s on 4 vCPUs (AMD EPYC).", "The learned potential PET-OMat, screening and relaxations of candidate slabs, 3 runs (at most 112 atoms): from 70 s (1 face) to 3.1 min (14 faces) on 16 vCPUs (AMD EPYC), summing to 5.9 min.", "r²SCAN+rVV10 relaxation in a fixed cell (7 atoms, 81 k-points, cell with vacuum, 5 steps): 22 s on 4 vCPUs (Intel Xeon Platinum 8375C).", "r²SCAN+rVV10 single point, 2 runs (7 atoms): 15 s (169 k-points, cell with vacuum) and 47 s (845 k-points) on 4 vCPUs (AMD EPYC).", "r²SCAN+rVV10 relaxation in a fixed cell, 4 runs (28 atoms, 27 k-points, cell with vacuum): from 55 s (6 steps) to 2.3 min (12 steps) on 16 vCPUs (AMD EPYC), summing to 6.4 min.", "r²SCAN+rVV10 single point, 6 runs: from 21 s (7 atoms, 936 k-points) to 68 s (28 atoms, 52 k-points, cell with vacuum) on 16 vCPUs (AMD EPYC), summing to 4.3 min.", "Together these used 4.5 vCPU-hours.", "These runs were for 5 cuts of its faces together."]}}